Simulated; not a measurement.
{"formula": "Ba3P2Se8", "space_group": "P2_1/c", "property": "point defect", "of": {"defect": "Pm on Ba's site", "site": ["Ba", "4e", 0.0783, 0.0083, 0.1478]}, "method": {"name": "HSE06 supercell at one k-point, with the atoms held where r²SCAN+rVV10 left them after a search in PBEsol, and corrected for its size, with the 4f electrons of Pm held in the core, as many as Pm³⁺ has", "program": "VASP 6.6.1, with our DFT code for the band gap and the permittivities, and pydefect 0.10.1 for the correction", "known_error": "This sort of defect wasn't checked systematically, but donors' levels deeper than 0.1 eV were 0.3 eV from measured ones on average, and anion vacancies' 0.5 eV; any level at which the 4f shell of Pm gains or loses an electron is missing, and so is any charge that needs one."}, "notes": ["Charges from +1 to −1 were calculated, in a supercell of 104 atoms whose images lie 13.8 Å apart. There, at one mean-value k-point, away from Γ, VASP relaxed 13 defect structures with PBEsol, and then, with r²SCAN+rVV10, the best at each charge that the defect held. A relaxation stops, often at its first step in the second functional, once it is predicted to gain under 4 meV more in the first or 8 meV in the second, and that gain is counted. One that runs out of steps may have up to 50 meV left. The size correction (after Kumagai and Oba) uses a static permittivity of 11.2 to 13.6 by axis. Of three sites it is on the one that is lowest at a charge of +1, by 0.09 and 0.10 eV in PBEsol. Its other charges were started only there, and on another site its levels may differ.", "This Pm has its usual valence at a charge of +1, so at −1 the last electrons may be trapped on the host's atoms beside it. Only the nearest neighbours are listed, so longer bonds may be left out.", "The remaining notes are on the crystal's structure and ground state.", "The gap in r²SCAN+rVV10 is typically 20 to 30% too narrow, by our tests."], "caution": "Some of these results are doubtful; see the notes after them.", "values": {"host_band_gap_eV": 2.04, "stable_charges": null, "transition_levels": [{"charges": "+1/-1", "above_valence_band_eV": null, "below_conduction_band_eV": null}]}, "structure": {"cell": {"a": 18.019, "b": 6.888, "c": 12.241, "beta": 89.69}, "sites": [["Ba", "4e", 0.0783, 0.0083, 0.1478], ["Ba", "4e", 0.2545, 0.0682, 0.4719], ["Ba", "4e", 0.4231, 0.516, 0.3271], ["P", "4e", 0.1389, 0.5459, 0.3326], ["P", "4e", 0.3619, 0.0206, 0.1673], ["Se", "4e", 0.0695, 0.716, 0.8975], ["Se", "4e", 0.0908, 0.2309, 0.8927], ["Se", "4e", 0.1248, 0.5472, 0.1537], ["Se", "4e", 0.2486, 0.5856, 0.409], ["Se", "4e", 0.2513, 0.1429, 0.2005], ["Se", "4e", 0.3781, 0.7345, 0.0913], ["Se", "4e", 0.4199, 0.0098, 0.326], ["Se", "4e", 0.421, 0.2345, 0.0646]], "relaxed_in": "r²SCAN+rVV10", "starting_structure": "a calculated one from the Materials Project"}, "ground_state": {"method": "r²SCAN+rVV10", "program": "our DFT code", "energy_above_hull_meV_per_atom": 7, "magnetic_order": "none"}, "notes_on_the_results": {"notes": ["VASP then ran HSE06 on two of the defect's structures and on the perfect cell, with the atoms held. Those are the states that were stable in r²SCAN or might become so, and the hybrid hasn't tested any other charge. The valence-band top is the perfect cell's highest level, moved by r²SCAN's step from its k-point to the true top, and the gap of 2.0 eV is HSE06's by our DFT code.", "As the Fermi level rises through the gap, the defect's charge seems to go from +1 to −1. (+1/−1) isn't settled: at a charge of 0, the search for a trapped electron found only one that has at most a quarter of its orbital on any one atom, and whose depth this method can't give. Whatever that state's energy, the charges +1 and −1 cross 1.81 eV above the valence-band top and 0.22 eV below the conduction-band bottom, so the donor level is at least that deep. The charge of −1 may not be stable at all, since the state at a charge of 0 may lie lower.", "Counting from the valence-band top, the study from r²SCAN+rVV10's energies, in the same gap, has (+1/−1) unsettled at 1.74 eV.", "At a charge of +1, it has 8 Se at 3.02 to 3.43 Å and 1 P at 3.69 Å, where Ba had 9 Se at 3.29 to 3.81 Å and 1 P at 3.93 Å (of which 1 Se is now 4.35 Å away), and lies 0.4 Å off the site. At a charge of −1, it has 8 Se at 2.87 to 3.47 Å and 1 P at 3.77 Å, where Ba had 9 Se at 3.29 to 3.81 Å and 1 P at 3.93 Å (of which 1 Se is now 4.60 Å away), and lies 0.5 Å off the site, and one Se atom has moved 1.0 Å off its site.", "The 4f electrons of Pm are held in the core, so any band edge, level or trapping that they would bring is left out. At a charge of −1 the extra electrons spread widely from each of the search's usual starting structures that settled in PBEsol, whose conduction band lies too low. So four distorted starting structures were relaxed again at a k-point where that band lies 0.22 eV higher. The lowest structure that kept those electrons localised was relaxed in r²SCAN+rVV10 at the usual k-point, and kept them there too.", "The remaining notes are on the crystal's structure and ground state.", "Learned potentials relaxed some other structures of this formula and put them higher, and DFT didn't calculate them, so one may still be lower."]}, "run_times": {"this_property": ["Our DFT code, r²SCAN single point, 2 runs (52 atoms): 12 s (8 k-points) and 31 s (30 k-points) on 16 vCPUs (AMD EPYC).", "Our DFT code, r²SCAN single point with band energies, 3 runs (52 atoms): from 19 s (8 k-points, bands at 5 k-points) to 51 s (8 k-points, bands at 32 k-points) on 16 vCPUs (AMD EPYC), summing to 1.7 min.", "Our DFT code, HSE06 single point (52 atoms, 4 k-points): 7.3 min on 32 vCPUs (AMD EPYC).", "Our DFT code, r²SCAN DFPT Γ-point phonons, permittivity and Born charges with their ground state (52 atoms, 12 k-points, further k-points of its own for the field's response): 15 min on 16 vCPUs (AMD EPYC).", "pydefect, finite-size charge corrections, 22 runs: 2 to 7 s each on 4 vCPUs, summing to 61 s.", "Its runs, timed or not, include those on the perfect crystal, and the semilocal search for the defect's structures."]}}